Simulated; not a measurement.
{"formula": "Y2Rh3Ge", "space_group": "R-3m", "property": "surface energy and work function", "of": {"face": "(0 0 0 1)", "terminations": ["Ge, with Y at 0.44 Å beneath it as cut", "Y, with 3 Rh at 1.53 Å beneath it as cut"]}, "method": {"name": "r²SCAN on a slab", "program": "dft", "known_error": "In our r²SCAN tests, work functions were 0.2 eV too low on average and up to 0.7 (37 faces of 16 crystals), and five elements' mean surface energies within 21% of measurement; compounds' are untested."}, "notes": ["The surface stress is rough: in our test on one face of a metal, it went from 0.8 to 1.9 N/m with the mesh and the thickness.", "The cut breaks 22.3 Y–Rh (2.90 Å), 11.2 Rh–Ge (2.54 Å), 11.2 Y–Ge (3.25 Å) and 11.2 Y–Y (3.33 Å) bonds per nm², for the two new faces together.", "The slab's two sides differ, so its energy and stress are their means, and any pair of numbers is in the order of the terminations.", "The slab is bare and stoichiometric. A learned potential (PET-OMat) chose its cut and starting positions, from which r²SCAN relaxed it, with its middle held. A reconstruction may have been missed, and no other thickness was tried."], "structure": {"cell": {"a": 5.571, "c": 11.824}, "sites": [["Y", "6c", 0, 0, 0.3705], ["Rh", "9d", 0.5, 0, 0.5], ["Ge", "3a", 0, 0, 0]], "relaxed_in": "r²SCAN", "starting_structure": "a calculated one from the Materials Project", "slab": {"atoms": 24, "thickness_A": 15.8, "surface_cell": {"a": 5.57, "b": 5.57, "gamma": 120.0}}}, "values": {"mean_surface_energy_J_per_m2": 1.75, "work_function_eV": [3.48, 2.39], "mean_tensile_surface_stress_averaged_over_directions_N_per_m": 3.9, "outer_atoms_move_out_from_slab_middle_A": [{"Ge": -0.18}, {"Y": -0.2}]}, "ground_state": {"method": "r²SCAN", "program": "dft", "energy_above_hull_meV_per_atom": 0, "magnetic_order": "none"}, "notes_on_the_results": {"notes": ["Another cut of this face gives 1.74 J/m²."]}, "run_times": {"this_property": ["The learned potential PET-OMat, first guess at the structure, which DFT may not use (6 atoms): 12 s on 4 vCPUs (AMD EPYC).", "The learned potential PET-OMat, screening and relaxations of candidate slabs, 3 runs (at most 112 atoms): from 31 s (1 face) to 2.5 min (12 faces) on 16 vCPUs (Intel Xeon), summing to 3.7 min.", "r²SCAN relaxation in a fixed cell, 7 runs (cell with vacuum): from 28 s (24 atoms, 49 k-points, 5 steps) to 4.2 min (48 atoms, 32 k-points, 7 steps) on 16 vCPUs (AMD EPYC), summing to 12 min.", "r²SCAN single point, 10 runs: from 25 s (24 atoms, 100 k-points, cell with vacuum) to 3.1 min (48 atoms, 66 k-points, cell with vacuum) on 16 vCPUs (AMD EPYC), summing to 13 min.", "r²SCAN single point, 3 runs (6 atoms): from 54 s (1,700 k-points) to 1.9 min (1,980 k-points) on 4 vCPUs (AMD EPYC), summing to 3.7 min.", "Together these used 7.9 vCPU-hours.", "These runs were for 7 cuts of its faces together."]}}